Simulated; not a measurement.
{"formula": "Ta3B2", "space_group": "P4/mbm", "property": "dilute substitutional solute", "of": {"solute": "Ir"}, "method": {"name": "r²SCAN supercell, relaxed in a fixed cell and corrected for its strain", "program": "dft", "known_error": "In pure non-magnetic metals, plain r²SCAN missed 22 measured heats of solution by 0.13 eV on average and up to 0.5, 32 changes of volume by 0.6 Å³ and up to 3.8, with transition metals' the worst, and 18 bindings with a vacancy by 0.07 eV and up to 0.2, and all three heats at saturation were 0.3 to 0.7 eV too high; no compound was checked."}, "notes": ["One atom of Ir took the place of one of Ta or B in a supercell of 60 atoms that repeats every 9.3 Å, and the atoms were relaxed in the fixed cell. Each of three unlike sites was calculated.", "An element's sites are numbered in the order in which the structure lists them.", "The values leave out spin–orbit coupling."], "structure": {"cell": {"a": 6.183, "c": 3.286}, "sites": [["Ta", "2a", 0, 0, 0], ["Ta", "4h", 0.177, 0.677, 0.5], ["B", "4g", 0.3915, 0.8915, 0]], "relaxed_in": "r²SCAN", "starting_structure": "a calculated one from the Materials Project"}, "values": {"replaces": "Ta", "site": ["Ta", "2a", 0, 0, 0], "heat_of_solution_from_its_element_eV": -0.19, "chemical_potential_of_the_replaced_atom_for_that_heat_from_its_element_eV": -0.17, "heat_of_solution_at_saturation_eV": 1.46, "change_of_volume_Å3_per_solute_atom": -4.1}, "ground_state": {"method": "r²SCAN", "program": "dft", "energy_above_hull_meV_per_atom": 0, "magnetic_order": "none"}, "notes_on_the_results": {"notes": ["Its heat of solution on Ta1 is −0.19 eV, counted from fcc Ir (space group Fm-3m), so dissolving it gives off heat. That is for the growth of the host that favours the solute most, with a chemical potential, counted from the element at 0 K, of −0.17 eV for Ta, in equilibrium with solid TaB from the Materials Project. The heat would be 1.63 eV on Ta2 and 1.97 eV on B, in the growth that favours each. So those differences needn't be site preferences. The Ir prefers the site of Ta1 to that of B by 2.41 eV where the host is grown poorest in Ta, and the site of Ta1 to that of B by 1.98 eV where it is poorest in B. At saturation the heat on Ta1 is 1.46 eV, with chemical potentials, counted from the elements at 0 K, of −1.65 eV for Ir and −0.17 eV for Ta, in equilibrium with solid TaB from the Materials Project and solid Ta₃Ir (structure by analogy). That heat depends on how stable solid Ta₃Ir really is, for which only a predicted structure was used. The higher the heat at saturation, the less dissolves.", "With the Ir on Ta1, relaxing moves the nearest atoms: 4 B by 0.02 Å inwards; 8 Ta by under 0.01 Å. The Ir stays on the site, and as nearest neighbours has 4 B at 2.49 Å and 8 Ta at 2.81 Å. By the cell's stress and the host's bulk modulus, each atom of Ir would shrink the crystal by 4.1 Å³, or 33% of a mean atom's volume. For the fixed cell's strain, 0.01 eV has been taken off its energy there. The Ir has next to no moment.", "On Ta2 the Ir would change the volume by −2.6 Å³, and has 6 B at 2.38 to 2.65 Å and 4 Ta at 2.83 Å. On B it would change the volume by +14.8 Å³, and has 1 B at 2.14 Å and 2 Ta at 2.54 Å.", "No site between the atoms was calculated. Each cell was relaxed again after the Ir had been pushed 0.3 Å off its place, so that no symmetry could hold it. That gained no more than 0.02 eV. A lower form may still have been missed. Zero-point motion and the entropy of vibrations are left out."]}, "run_times": {"this_property": ["Choice of a supercell: 2 s on 16 vCPUs (Intel Xeon).", "r²SCAN single point, 9 runs: from 31 s (10 atoms, 1,080 k-points) to 4.2 min (60 atoms, 180 k-points) on 16 vCPUs (AMD EPYC), summing to 16 min.", "r²SCAN relaxation in a fixed cell, 9 runs (60 atoms, 24 k-points): from 34 s to 1.8 min (both of those: 4 steps) on 16 vCPUs (AMD EPYC), summing to 11 min.", "Together these used 7.1 vCPU-hours.", "Its runs, timed or not, include those on the perfect crystal, but not any shared ones behind its elements' energies and its competing phases."]}}